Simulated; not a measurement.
{"material": "amorphous C₆₂N₁₆Si₁₄H₈ at 2.370 g/cm³", "family": "covalent amorphous films", "design": {"base": "C", "second": "N", "second_percent": 16, "third": "Si", "third_percent": 14, "fourth": "H", "fourth_percent": 8, "packing": 76}, "nominal_atomic_percent": {"C": 62.0, "H": 8.0, "N": 16.0, "Si": 14.0}, "method": "Learned potentials (NEPs) cooled 6 melts of about 107 atoms (starting temperature 4000 K) at 35 K/ps, at the design's density. Of several coolings of each, the amorphous one of lowest energy was annealed by the learned potential PET-MAD. The amorphous ones were 5 from NEP89. r²SCAN+rVV10 then relaxed each glass's atoms at 0 K. Springs hindered gas molecules from forming while it was hot, and where there is Si they also hinder any O from bonding to C or H. The density is an input. So fast a quench leaves far more dangling bonds than a real film has, and the composition may really crystallise or unmix. VASP then calculated the cells in r²SCAN+rVV10 at one k-point, without spin. A cell counts as relaxed if no force is over 0.15 eV/Å. A learned potential proposes how the ions follow a strain or a field, and directions in which it slides are pinned. That can leave one cell's modulus a fifth too high. The moduli are Voigt's averages, an upper bound. Neighbours are counted within 0.4 Å of the sum of their covalent radii but not across four-membered rings, and their means are over the atoms other than hydrogen. The mean bond length averages each kind of bond's median, and leaves out bonds to hydrogen. The formation energy is from the elements' crystals and molecules, whose runs had their own cutoff and k-meshes, with no correction. The electrons' responses are plain r²SCAN's. The spectrum is of independent electrons on a finer mesh, with the empty bands raised by HSE06's shift. The index is at 633 nm, from ε∞ in a finite field, with that spectrum's dispersion. A defect's absorption can pull a cell's index below √ε∞.", "check_against_measurements": {"summary": "Against measurements on deposited films, at their measured densities, this method's mean error, and its root-mean-square error in a change, were: Young's modulus 15% high and 31% (9 cases, and 4 with no value); index 31% high and 76% (10 cases, and 7 with no value); dielectric constant κ 4% low and 23% (13 cases, and 1 with no value). Over amorphous materials of all sorts, they were 1% high and 2% for 50 bond lengths, and 1% high and 13% for 53 coordination numbers. The index did no better than predicting no change. No formation energy or thermal conductivity was compared.", "properties": {"Young's modulus": {"bar": "missed, with an error in a change of 31%, against a bar of 22% and 143% for predicting no change", "least_change_taken_as_resolved": "37%"}, "dielectric constant κ": {"bar": "missed, with an error in a change of 23%, against a bar of 15% and 40% for predicting no change", "least_change_taken_as_resolved": "27%"}, "mean bond length": {"bar": "missed, with an error in a change of 2.7% among films, against a bar of 2% and 22% for predicting no change", "least_change_taken_as_resolved": "4%"}, "mean coordination number": {"bar": "missed, with an error in a change of 13% (15% among films), against a bar of 10% and 69% for predicting no change", "least_change_taken_as_resolved": "17%"}}, "failed": {"refractive index": "an error in a change of 76%, against a bar of 3.5% and 18% for predicting no change"}}, "caution": "Some of these results are doubtful; see the notes after them.", "density_g_per_cm3": {"mean": 2.37, "standard_error": 0.0, "cells": 5}, "youngs_modulus_gpa": {"mean": 201.918, "standard_error": 7.068, "cells": 4}, "mean_coordination": {"mean": 3.191, "standard_error": 0.018, "cells": 5}, "mean_bond_length_angstrom": {"mean": 1.57, "standard_error": 0.006, "cells": 5}, "formation_energy_ev_per_atom": {"mean": 0.152, "standard_error": 0.013, "cells": 5}, "pressure_gpa": {"mean": 0.307, "standard_error": 1.394, "cells": 5}, "reuss_lower_bound_on_youngs_modulus_gpa": 175.747, "neighbours": {"C": {"C": {"number": 2.634, "median_distance_angstrom": 1.442}, "H": {"number": 0.106, "median_distance_angstrom": 1.089}, "N": {"number": 0.106, "median_distance_angstrom": 1.369}, "Si": {"number": 0.284, "median_distance_angstrom": 1.891}}, "H": {"C": {"number": 0.833, "median_distance_angstrom": 1.089}, "N": {"number": 0.095, "median_distance_angstrom": 1.022}, "Si": {"number": 0.071, "median_distance_angstrom": 1.479}}, "N": {"C": {"number": 0.407, "median_distance_angstrom": 1.369}, "H": {"number": 0.047, "median_distance_angstrom": 1.022}, "Si": {"number": 2.302, "median_distance_angstrom": 1.731}}, "Si": {"C": {"number": 1.253, "median_distance_angstrom": 1.891}, "H": {"number": 0.04, "median_distance_angstrom": 1.479}, "N": {"number": 2.64, "median_distance_angstrom": 1.731}, "Si": {"number": 0.027, "median_distance_angstrom": 2.461}}}, "notes_on_the_results": {"remarks": ["1 of the 6 melts ended with crystallites or stacked layers, and is left out.", "Cell 1 gave no response to a field. Its ε∞ was very uneven or far too large, as a level in the gap can make it, and is left out.", "Cell 2 gave no response to a field. Its gap in r²SCAN is under 0.25 eV, which is too narrow for a finite field.", "Cell 3 gave no response to a field. Its ε∞ was very uneven or far too large, as a level in the gap can make it, and is left out.", "Cell 6 gave no elastic constants. The learned potential, which proposes the ions' moves, kept sliding into other minima.", "HSE06's highest filled and lowest empty levels at Γ, which may be a defect's, lie 0.49, 0.66, 0.70 eV apart in the cells. It puts the six levels on each side of the gap 0.58 eV further apart, on average, than r²SCAN does."]}, "run_times": ["melt and quenches on learned NEPs in LAMMPS, and an anneal on PET-MAD-S 1.6, 6 runs (103 to 108 atoms): 2,994 to 4,985 s each on 4 vCPUs (AMD EPYC, Intel Xeon).", "r²SCAN+rVV10 relaxation in VASP, 5 runs (103 to 108 atoms): 191 to 1,094 s each on 16 vCPUs (AMD EPYC, Intel Xeon).", "r²SCAN response to a field in VASP, 2 runs (107 to 108 atoms): 2,849 to 2,909 s each on 16 vCPUs (AMD EPYC).", "a step, with no result, 2 runs: 6,232 to 10,564 s each on 16 vCPUs (AMD EPYC).", "r²SCAN+rVV10 force constants in VASP, 2 runs (107 to 108 atoms): 541 to 682 s each on 16 vCPUs (AMD EPYC).", "r²SCAN+rVV10 elastic constants in VASP, 4 runs (103 to 108 atoms): 604 to 955 s each on 16 vCPUs (AMD EPYC, Intel Xeon).", "HSE06 levels in VASP, 3 runs (107 to 108 atoms): 88 to 129 s each on 16 vCPUs (AMD EPYC).", "r²SCAN optical spectrum in VASP, 3 runs (107 to 108 atoms): 264 to 536 s each on 16 vCPUs (AMD EPYC, Intel Xeon).", "r²SCAN response to a field in VASP, with no result: 40 s on 16 vCPUs (Intel Xeon).", "r²SCAN+rVV10 elastic constants in VASP, with no result: 280 s on 16 vCPUs (AMD EPYC)."]}